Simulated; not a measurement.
{"formula": "ZrTaAs", "space_group": "I4/mmm", "property": "plasma frequency and Fermi velocity", "method": {"name": "r²SCAN", "program": "The DFT code and BoltzTraP2 26.3.1", "known_error": "In our tests on 28 metals, its plasma frequencies missed the measured ones by 13% in the median and were mostly too high, most of all in the magnets Fe and FeSn, at 1.7 and 2.6 times the measured."}, "notes": ["BoltzTraP2 interpolated the bands from 1183 irreducible k-points. The sums over the Fermi surface are at 300 K, without spin–orbit coupling. The plasma frequency is Drude's, unscreened. All electrons are taken to have one mean free path λ, which isn't calculated. Correlations that make electrons heavier are left out."], "caution": "The crystal's structure or ground state is in some doubt; see the notes after the results.", "values": {"plasma_frequency_eV": 4.29, "rms_fermi_velocity_1e5_m_per_s": 5.39, "resistivity_times_mean_free_path_1e-16_ohm_m2": 15.0, "lowest_plasma_frequency_eV": 3.43, "highest_plasma_frequency_eV": 4.66, "resistivity_times_mean_free_path_along_best_axis_1e-16_ohm_m2": 13.2, "resistivity_times_mean_free_path_along_worst_axis_1e-16_ohm_m2": 20.4}, "structure": {"cell": {"a": 3.905, "c": 14.48}, "sites": [["Zr", "4e", 0, 0, 0.1727], ["Ta", "4c", 0, 0.5, 0], ["As", "4e", 0, 0, 0.3637]], "relaxed_in": "r²SCAN", "starting_structure": "a calculated one, made by putting other elements into a structure from the Materials Project or the Crystallography Open Database and relaxing it with the learned potential PET-OMat"}, "ground_state": {"method": "r²SCAN", "program": "dft", "energy_above_hull_meV_per_atom": 30, "magnetic_order": "none"}, "notes_on_the_results": {"notes": ["The plasma frequency is 4.66 eV in the ab plane and 3.43 along c, with a root mean square of 4.29. On their own k-mesh, these sums have 0.45 states per eV and atom at the Fermi level.", "The resistivity times λ is 13.2 × 10⁻¹⁶ Ω m² in the ab plane and 20.4 along c, with a harmonic mean of 15.0.", "The remaining notes are on the crystal's structure and ground state.", "The crystal lies 30 meV per atom above another structure of this formula, one from OQMD in space group Pnma."]}, "run_times": {"this_property": ["r²SCAN single point with band energies, 5 runs (6 atoms, 400 k-points): from 21 s (bands at 87 k-points) to 32 s (bands at 180 k-points) on 4 vCPUs, summing to 2.0 min.", "r²SCAN single point with band energies, 2 runs (6 atoms, 400 k-points): 13 s (bands at 1,183 k-points) and 15 s (bands at 525 k-points) on 16 vCPUs (Intel Xeon).", "BoltzTraP2, band interpolation and Boltzmann transport, 4 runs (6 atoms, 4 bands): from 4 s (87 irreducible k-points) to 13 s (1,183 irreducible k-points) on 4 vCPUs (AMD EPYC), summing to 28 s.", "Together these used 17 vCPU-minutes."]}}